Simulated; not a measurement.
{"formula": "Ca2Al3Si4", "space_group": "Cmc2_1", "property": "relaxed structure and formation energy", "method": {"name": "r²SCAN", "program": "dft", "known_error": "On alloys and other crystals with few anions or none in our tests, it missed measured formation enthalpies by 0.05 eV per atom and volumes by 1.5% on average. Its competing phases and elements may have used one too. Put on one zero, their energies agreed within 0.13 meV per atom in nine of ten, but about one magnetic run in fifty ended in another state."}, "notes": ["The hull is built from a list of measured and predicted phases of these elements, in the same method. Most of those were relaxed by a learned potential and then loosely by DFT, which in a few left the potential's cell as it was.", "The states at the Fermi level are averaged over about 0.1 eV.", "A label such as Ca1 counts that element's sites, in the structure's order.", "The formation energy is relative to fcc Ca, fcc Al and diamond Si."], "values": {"formation_energy_eV_per_atom": -0.174, "energy_above_hull_meV_per_atom": 194, "cohesive_energy_eV_per_atom": 3.91, "band_gap_eV": 0.0, "states_at_fermi_level_per_eV_per_atom": 0.34, "unenhanced_sommerfeld_coefficient_mJ_per_K2_per_mol_of_atoms": 0.8, "density_g_per_cm3": 2.7, "volume_Å3_per_atom": 18.65, "magnetic_order": "none", "dimensions_of_bonding": 3, "is_polar": true, "nearest_neighbours_Å": {"Si–Si": 2.44, "Al–Si": 2.59, "Ca–Al": 3.11, "Ca–Si": 3.13}, "neighbours": {"Ca1": "8 Si at 3.14 to 3.26 Å, 6 Al at 3.15 to 3.38 Å and 3 Ca (1 at 3.48 and 2 at 3.80 Å)", "Ca2": "7 Al at 3.11 to 3.43 Å, 6 Si (2 at 3.13 and 4 at 3.14 Å) and 3 Ca (1 at 3.48 and 2 at 3.80 Å)", "Al1": "6 Si (2 at 2.59, 2 at 2.68 and 2 at 3.17 Å), 1 Al at 2.76 Å and 4 Ca (1 at 3.17, 2 at 3.18 and 1 at 3.38 Å)", "Al2": "4 Si (2 at 2.61 and 2 at 2.64 Å), 2 Al at 2.76 and 2.83 Å and 5 Ca (1 at 3.28, 2 at 3.30 and 2 at 3.43 Å)", "Al3": "4 Si (2 at 2.63 and 2 at 2.69 Å), 1 Al at 2.83 Å and 4 Ca (1 at 3.11, 2 at 3.15 and 1 at 3.21 Å)", "Si1": "2 Si at 2.44 and 2.48 Å, 3 Al (1 at 2.61, 1 at 2.64 and 1 at 3.17 Å) and 4 Ca at 3.13 to 3.16 Å", "Si2": "2 Si at 2.44 and 2.67 Å, 4 Al at 2.59 to 2.69 Å and 3 Ca (2 at 3.14 and 1 at 3.26 Å) [1 more Si at 3.07 Å]"}, "lowest_mixture_of_other_formulas": [{"formula": "CaAl2Si2", "space_group": "P-3m1", "share_of_atoms": 0.833, "formation_energy_eV_per_atom": -0.356, "structure_is_from": "the Materials Project"}, {"formula": "CaSi2", "space_group": "R-3m", "share_of_atoms": 0.167, "formation_energy_eV_per_atom": -0.431, "structure_is_from": "the Materials Project"}], "energy_above_that_mixture_meV_per_atom": 194}, "measured": ["Measured: band gap 0 eV (a metal, no gap)."], "structure": {"cell": {"a": 5.743, "b": 14.795, "c": 7.904}, "sites": [["Ca", "4a", 0, 0.1385, 0], ["Ca", "4a", 0, 0.352, 0.1853], ["Al", "4a", 0, 0.0701, 0.592], ["Al", "4a", 0, 0.2556, 0.5592], ["Al", "4a", 0, 0.4462, 0.5367], ["Si", "8b", 0.2155, 0.3119, 0.8295], ["Si", "8b", 0.2327, 0.0244, 0.3104]], "relaxed_in": "r²SCAN", "before_relaxation": {"source": "a calculated one from the Materials Cloud three-dimensional crystals database, as copied in the data set Massive Atomic Diversity", "space_group": "Cmc2_1", "cell": {"a": 5.606, "b": 14.762, "c": 7.947}, "sites": [["Ca", "4a", 0, 0.1372, 0], ["Ca", "4a", 0, 0.3474, 0.1931], ["Al", "4a", 0, 0.077, 0.5721], ["Al", "4a", 0, 0.2613, 0.5655], ["Al", "4a", 0, 0.4528, 0.5283], ["Si", "8b", 0.2205, 0.315, 0.8375], ["Si", "8b", 0.2252, 0.0207, 0.2944]]}}, "notes_on_the_results": {"notes": ["DFT reaches this structure both by itself and after a learned potential has taken the relaxation's first steps. No distortion of lower symmetry was looked for, except any that an order of spins or orbitals brings, so the crystal may be unstable against one.", "No other structure of this formula was found to lie lower.", "No moments survive from a start with parallel spins."]}, "run_times": {"relaxation_and_ground_state": ["r²SCAN single point, 3 runs (18 atoms): from 27 s (96 k-points, light settings) to 55 s (36 k-points, spin-polarised) on 4 vCPUs (AMD EPYC), summing to 2.3 min.", "r²SCAN single point, 2 runs (18 atoms): 18 s (300 k-points) and 19 s (96 k-points, spin-polarised, light settings) on 16 vCPUs (AMD EPYC).", "r²SCAN relaxation, 4 runs (18 atoms): from 13 s (48 k-points, 5 steps) to 30 s (300 k-points, 5 steps) on 16 vCPUs (AMD EPYC), summing to 84 s.", "r²SCAN single point with band energies (18 atoms, 160 k-points, bands at 136 k-points): 31 s on 16 vCPUs (AMD EPYC).", "Together these used 50 vCPU-minutes."]}}